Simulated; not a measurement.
{"formula": "Cu2HgSiTe2Se2", "space_group": "C2", "property": "point defect", "of": {"defect": "N on Se's site"}, "method": {"name": "r²SCAN+rVV10 supercell at one k-point, searched from several starting structures in PBEsol, corrected for its size, and set against HSE06's band edges", "program": "VASP 6.6.1, with our DFT code for the band edges and the permittivity, and pydefect 0.10.1 for the correction", "known_error": "Twenty-four acceptors' levels were 0.26 eV from measured ones on average, and mostly too deep; formation energies were 0.5 eV off for Schottky and Frenkel pairs, nearly all in halides, and a like calculation of neutral oxygen vacancies was 0.8 eV off."}, "notes": ["Charges from +1 to −1 were calculated, in a supercell of 48 atoms whose images lie 11.0 Å apart. There, at one mean-value k-point, away from Γ, VASP relaxed eight defect structures with PBEsol, and then, with r²SCAN+rVV10, the best at each charge that the defect held. A relaxation stops, often at its first step in the second functional, once it is predicted to gain under 4 meV more in the first or 8 meV in the second, and that gain is counted. One that runs out of steps may have up to 50 meV left. The size correction (after Kumagai and Oba) uses a static permittivity of 12.4 to 15.8 by axis, from our DFT code's perturbation theory with r²SCAN. That functional gives this crystal a direct gap of only 0.25 eV, so the permittivity is a rough one, from a coarse k-mesh that avoids the points of high symmetry.", "N₂ is taken as no richer than at 1000 K and 1 bar, and all else is at 0 K.", "Only the nearest neighbours are listed, so longer bonds may be left out.", "The remaining notes are on the crystal's structure and ground state.", "r²SCAN+rVV10 puts Cu's and Ag's filled d levels too high, so such a compound's gap is typically 0.6 to 1.1 eV too narrow, and can close."], "caution": "Some of these results are doubtful; see the notes after them.", "values": {"host_band_gap_eV": 0.84, "stable_charges": [0, -1], "transition_levels": [{"charges": "0/-1", "above_valence_band_eV": 0.02, "below_conduction_band_eV": 0.81, "kind": "shallow acceptor"}], "formation_energy_with_fermi_level_at_valence_band_top_eV": {"0": 3.31, "-1": 3.33}, "formation_energy_with_fermi_level_in_mid_gap_eV": 2.91, "growth_for_these_energies": {"favours_the_defect": "most", "chemical_potentials_from_elements_at_0_K_eV": {"N": -2.11, "Se": -0.59}, "in_equilibrium_with": ["the phases into which the crystal would decompose, in its place", "solid Cu₄Si from our own calculations", "solid SiSe₂ (structure by analogy)", "solid Cu₅Si₂Se₇ (structure by analogy)", "solid Si₃N₄ from the Materials Project"]}}, "structure": {"cell": {"a": 12.661, "b": 5.932, "c": 5.909, "beta": 116.7}, "sites": [["Cu", "4c", 0.2499, 0, 0.2774], ["Hg", "2a", 0, 0.507, 0], ["Si", "2b", 0, 0.0332, 0.5], ["Te", "4c", 0.1391, 0.7859, 0.8607], ["Se", "4c", 0.1297, 0.2366, 0.4011]], "relaxed_in": "r²SCAN+rVV10", "starting_structure": "a calculated one from the Open Quantum Materials Database"}, "ground_state": {"method": "r²SCAN+rVV10", "program": "our DFT code", "energy_above_hull_meV_per_atom": 31, "magnetic_order": "none"}, "notes_on_the_results": {"notes": ["Aligned by the mean electrostatic potential, HSE06's valence-band top lies 0.46 eV below r²SCAN+rVV10's, and its conduction-band bottom 0.14 eV above r²SCAN+rVV10's, whose gap is 0.23 eV with the supercell's settings. These values leave out spin–orbit coupling, which narrows the ground state's gap by 0.06 eV. Unless it is said below, a deep level stays put while those edges move, so its depth changes by that edge's shift.", "The level (0/−1) is shallow: no deeper state of its hole was found by a search that began in PBEsol, and a hydrogen-like model with a calculated band mass of 0.32 free-electron masses binds it by roughly 0.021 eV.", "At a charge of −1, it has 1 Si at 1.69 Å, 2 Cu at 1.97 Å and 1 Hg at 2.28 Å, where Se had 1 Si at 2.31 Å, 2 Cu at 2.41 Å and 1 Hg at 2.72 Å, and lies 0.3 Å off the site.", "These energies put the crystal 31 meV per atom above its competing phases of other formulas, so it is taken as level with them, which narrows the chemical potentials' range or fixes them."]}, "run_times": {"this_property": ["Our DFT code, r²SCAN single point, 2 runs (8 atoms): 9 s (48 k-points) and 23 s (200 k-points) on 4 vCPUs (AMD EPYC).", "Our DFT code, r²SCAN single point with band energies (8 atoms, 135 k-points, bands at 172 k-points): 20 s on 16 vCPUs (AMD EPYC).", "Our DFT code, r²SCAN single point with band energies (8 atoms, 135 k-points, bands at 5 k-points): 14 s on 4 vCPUs (AMD EPYC).", "Our DFT code, HSE06 single point with band energies, 2 runs (8 atoms, 75 k-points): 95 s (bands at 1 k-point) and 2.4 min (bands at 5 k-points) on 16 vCPUs (AMD EPYC).", "Our DFT code, HSE06 single point (8 atoms, 75 k-points): 59 s on 16 vCPUs (AMD EPYC).", "Our DFT code, r²SCAN single point with band energies (8 atoms, 5×5×5 k-mesh, bands at 4 k-points): 13 s on 4 vCPUs (AMD EPYC 9R45).", "Our DFT code, r²SCAN DFPT permittivity and Born charges with their ground state (8 atoms, 50 k-points): 7.2 min on 4 vCPUs (AMD EPYC 9R45).", "Our DFT code, r²SCAN DFPT Γ-point phonons with their ground state (8 atoms, 50 k-points): 57 min on 4 vCPUs (Intel Xeon 6975P-C).", "pydefect, finite-size charge corrections, 7 runs: 2 s each on 4 vCPUs (AMD EPYC), summing to 14 s.", "Its runs, timed or not, include those on the perfect crystal, and any on an element, but not those behind its hull of competing phases."]}}